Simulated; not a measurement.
{"guest": "Ni", "face": "hexagonal MoSi₂(10-11)", "about": "Ni in place of Mo, from the face inwards. That bears on whether it gathers at the face of a growing film of MoSi2, or is buried in it. The face was cut from the crystal with a = 4.61, c = 6.60 Å, with Si outermost.", "method": "Plane-wave PAW DFT in VASP 6.6.1, with its usual datasets at 450 eV. rev-vdW-DF2 made the structures, from the proposals of the learned potential PET-MAD. RPBE, BEEF-vdW and r²SCAN+rVV10 are single points on those, with all lengths scaled to each one's own lattice. The face is an ideal one, in a small cell with no other defect, and energies are electronic unless they say otherwise. The slab is Mo18Si40, 10.2 Å thick with its lowest 18 atoms held, in a cell of 0.71 nm² by 23.8 Å. Its k-mesh is 3×3 for structures and 4×4 shifted for energies, which are extrapolated from a Gaussian smearing of 0.2 eV, and have a dipole correction. The slab's runs have no spin, and each state was tested for a magnet from one start in rev-vdW-DF2. Against rev-vdW-DF2's, lengths are +0.5% in RPBE, +0.0% in BEEF-vdW, -0.5% in r²SCAN+rVV10. The guest is counted from ferromagnetic solid Ni, and the atom that it replaces from solid Mo, which needn't be in equilibrium with this compound.", "search": "One Mo atom was replaced in each of 4 of its planes. At each site, PET-MAD relaxed 32 starts up to 1.5 Å off the site, and DFT the lowest one or two that stayed within 2.4 Å of it and left the other atoms on theirs. Any structure in which whole planes of the film had slid was set aside, even if lower, since these values are for the unfaulted film. The guest may be lower between the atoms, on top of the face, or where a neighbour has filled the site, none of which is sought here, and nor is any barrier.", "known_errors": ["Our check against measurements, mostly quoted ones, had only lone atoms in pure metals, with no halogen and only two on a lattice site. It added the interstitials' zero-point energies. For the deepest H's energy against the enthalpy of solution in the bulk, in 14 cases (H), rev-vdW-DF2 was off by a mean 0.11 eV (24% of their mean size), and by 21% in the changes between them, which met our mark. The first figure is 42% in RPBE, 52% in BEEF-vdW and 23% in r²SCAN+rVV10. For the face's state against the deepest, beside the enthalpy of segregation, in 15 cases (C, S, Si and H), rev-vdW-DF2 was off by a mean 0.29 eV (23% of their mean size), and by 56% in the changes between them, which missed our mark. The first figure is 25% in RPBE, 25% in BEEF-vdW and 30% in r²SCAN+rVV10. Those on a lattice site were off by 0.70 eV (50%) and 0.75 eV (79%), against measurements that we had marked beforehand as weak.", "In random samples, the differences between a case's states and tops moved by a mean 0.01 eV (1% of their mean size) and at most 0.10 eV, in 174 cases, with two more k-points each way in rev-vdW-DF2. Lone atoms' formation energies then moved by a mean 0.01 eV (1% of their mean size) and at most 0.14 eV, in 171 cases. The Bader charges' grid wasn't tested.", "Our DFT code, a second code with its own datasets, differed on the energies between states and tops by a mean 0.02 eV (1% of their mean size) and at most 0.14 eV, in 122 cases, and in r²SCAN+rVV10 by a mean 0.02 eV (1% of their mean size) and at most 0.15 eV, in 122 cases. It didn't repeat the formation energies.", "On lattice sites, a larger slab moved those differences in rev-vdW-DF2 by a mean 0.11 eV (13% of their mean size) and at most 0.53 eV, in 18 cases, and the formation energies by a mean 0.09 eV (5% of their mean size) and at most 0.59 eV, in 20 cases.", "Between the atoms, a larger slab moved those differences in rev-vdW-DF2 by a mean 0.08 eV (4% of their mean size) and at most 0.37 eV, in 9 cases, and the formation energies by a mean 0.05 eV (4% of their mean size) and at most 0.20 eV, in 9 cases.", "With three times the starts, on the same potential, 1 of 119 states and 1 of 15 tops were new or over 0.05 eV lower."], "sites": [{"site_under_the_outermost_atoms_Å": 1.2, "the_guest_lies": "in the site", "formation_energy_eV": {"rev-vdW-DF2": 0.85, "RPBE": 0.85, "BEEF-vdW": 0.87, "r²SCAN+rVV10": 0.95, "range": "0.10 eV, 11% of their mean size", "signs": "agree"}, "energy_over_that_at_4.6_Å_eV": {"rev-vdW-DF2": -0.77, "RPBE": -0.73, "BEEF-vdW": -0.8, "r²SCAN+rVV10": -0.89, "range": "0.16 eV, 20% of their mean size", "signs": "agree"}, "in_rev-vdW-DF2": {"move_off_the_site_Å": 0.33, "height_over_the_clean_face's_outermost_atoms_Å": -1.46, "nearest_neighbours_Å": {"Si": [2.34, 2.4, 2.41, 2.46, 2.5, 2.53, 2.65]}, "bader_charge_e": -0.41, "largest_move_of_a_film_atom_Å": 0.86, "it_and_its_neighbours_Å": "Ni 0.00 0.00 -1.46; Si -1.13 -0.53 -3.44; Si 0.04 2.24 -2.31; Si 1.40 0.25 -3.41; Si 1.74 1.50 -0.59; Si -1.18 1.66 -0.02; Si -2.36 -0.82 -1.06; Si 1.31 -2.19 -2.18"}}, {"site_under_the_outermost_atoms_Å": 1.7, "the_guest_lies": "in the site", "formation_energy_eV": {"rev-vdW-DF2": 0.9, "RPBE": 0.95, "BEEF-vdW": 0.99, "r²SCAN+rVV10": 1.1, "range": "0.20 eV, 20% of their mean size", "signs": "agree"}, "energy_over_that_at_4.6_Å_eV": {"rev-vdW-DF2": -0.71, "RPBE": -0.64, "BEEF-vdW": -0.68, "r²SCAN+rVV10": -0.74, "range": "0.10 eV, 14% of their mean size", "signs": "agree"}, "in_rev-vdW-DF2": {"move_off_the_site_Å": 0.38, "height_over_the_clean_face's_outermost_atoms_Å": -2.04, "nearest_neighbours_Å": {"Si": [2.35, 2.45, 2.46, 2.46, 2.51, 2.6, 2.69]}, "bader_charge_e": -0.31, "largest_move_of_a_film_atom_Å": 0.34, "it_and_its_neighbours_Å": "Ni 0.00 0.00 -2.04; Si -1.83 0.60 -3.38; Si 1.25 -2.02 -2.65; Si 1.37 0.31 -4.05; Si 0.02 2.34 -2.80; Si -1.76 -1.79 -2.16; Si -1.19 1.79 -0.57; Si 1.24 1.29 -0.02"}}, {"site_under_the_outermost_atoms_Å": 2.4, "the_guest_lies": "in the site", "formation_energy_eV": {"rev-vdW-DF2": 0.9, "RPBE": 0.88, "BEEF-vdW": 0.96, "r²SCAN+rVV10": 1.03, "range": "0.15 eV, 16% of their mean size", "signs": "agree"}, "energy_over_that_at_4.6_Å_eV": {"rev-vdW-DF2": -0.72, "RPBE": -0.71, "BEEF-vdW": -0.71, "r²SCAN+rVV10": -0.81, "range": "0.10 eV, 14% of their mean size", "signs": "agree"}, "in_rev-vdW-DF2": {"move_off_the_site_Å": 0.26, "height_over_the_clean_face's_outermost_atoms_Å": -2.53, "nearest_neighbours_Å": {"Si": [2.42, 2.46, 2.47, 2.49, 2.57, 2.59, 2.62, 2.63]}, "bader_charge_e": -0.27, "largest_move_of_a_film_atom_Å": 0.37, "it_and_its_neighbours_Å": "Ni 0.00 0.00 -2.53; Si 1.20 0.38 -4.59; Si -1.31 -1.54 -3.94; Si 2.33 0.75 -2.24; Si 1.17 -2.00 -3.43; Si 0.97 0.31 -0.17; Si -0.16 2.44 -3.39; Si -1.34 -0.21 -0.29; Si -2.57 0.49 -2.79"}}, {"site_under_the_outermost_atoms_Å": 4.6, "the_guest_lies": "in the site", "formation_energy_eV": {"rev-vdW-DF2": 1.62, "RPBE": 1.58, "BEEF-vdW": 1.67, "r²SCAN+rVV10": 1.84, "range": "0.26 eV, 15% of their mean size", "signs": "agree"}, "in_rev-vdW-DF2": {"move_off_the_site_Å": 0.23, "height_over_the_clean_face's_outermost_atoms_Å": -4.75, "nearest_neighbours_Å": {"Si": [2.45, 2.52, 2.53, 2.54, 2.59, 2.65, 2.65, 2.66, 2.97]}, "bader_charge_e": -0.18, "largest_move_of_a_film_atom_Å": 0.14, "it_and_its_neighbours_Å": "Ni 0.00 0.00 -4.75; Si -1.22 -0.25 -6.86; Si 1.26 0.50 -6.88; Si 1.27 -1.97 -5.72; Si 1.65 1.76 -3.96; Si -2.50 -0.62 -4.57; Si 1.71 -0.52 -2.80; Si -0.08 2.47 -5.72; Si -0.15 -2.28 -3.39; Si -1.46 2.16 -3.34"}}], "run_times": ["rev-vdW-DF2 single points on a crystal at several volumes in VASP, 3 runs (1 to 9 atoms): 353 to 502 s each on 16 vCPUs (AMD EPYC, Intel Xeon).", "RPBE single points on a crystal at several volumes in VASP, 3 runs (1 to 9 atoms): 25 to 166 s each on 16 vCPUs (AMD EPYC, Intel Xeon).", "BEEF-vdW single points on a crystal at several volumes in VASP, 3 runs (1 to 9 atoms): 380 to 733 s each on 16 vCPUs (AMD EPYC).", "r²SCAN+rVV10 single points on a crystal at several volumes in VASP, 3 runs (1 to 9 atoms): 94 to 584 s each on 16 vCPUs (AMD EPYC).", "a search with the learned potential PET-MAD, 5 runs (58 atoms): 49 to 87 s each on 16 vCPUs (AMD EPYC).", "rev-vdW-DF2 relaxation of a slab in VASP, with the learned potential PET-MAD choosing the steps, 6 runs (58 atoms): 481 to 881 s each on 16 vCPUs (AMD EPYC, Intel Xeon).", "rev-vdW-DF2 single point on a slab in VASP, with Bader's charges by critic2, 5 runs (58 atoms): 407 to 583 s each on 16 vCPUs (AMD EPYC, Intel Xeon).", "RPBE, BEEF-vdW and r²SCAN+rVV10 single points on a slab in VASP, 5 runs (58 atoms): 1,138 to 2,985 s each on 16 vCPUs (AMD EPYC).", "rev-vdW-DF2 test for spin in VASP, 5 runs (58 atoms): 1,044 to 1,191 s each on 16 vCPUs (AMD EPYC, Intel Xeon)."]}